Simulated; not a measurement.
{"formula": "Sr3O2(PO4)", "space_group": "Cmc2_1", "property": "band gap", "method": {"name": "HSE06, without phonons or spin–orbit coupling", "program": "dft", "known_error": "We have no test on such magnets, and in our tests on 44 magnetic insulators of 3d metals HSE06 missed the measured gap by 0.7 eV on average."}, "notes": ["Whether the gap is direct is judged in the zone of the magnetic cell, which is twice as large as the crystal's primitive cell and folds its bands.", "The remaining notes are on the crystal's structure and ground state.", "r²SCAN can choose the wrong magnetic order, or give one to a crystal that really has none."], "caution": "The crystal's structure or ground state is in some doubt; see the notes after the results.", "values": {"band_gap_eV": 2.52, "gap_type": "direct", "least_direct_gap_eV": 2.52, "sizes_of_the_largest_moments_within_atomic_spheres_μB": {"O": 0.47}}, "structure": {"cell": {"a": 9.858, "b": 12.393, "c": 5.258}, "sites": [["Sr", "4a", 0, 0.1047, 0], ["Sr", "8b", 0.1942, 0.3881, 0.0348], ["P", "4a", 0, 0.3037, 0.5776], ["O", "4a", 0, 0.2958, 0.284], ["O", "4a", 0, 0.4223, 0.6714], ["O", "8b", 0.1276, 0.2471, 0.688], ["O", "8b", 0.1633, 0.0084, 0.2691]], "relaxed_in": "r²SCAN", "starting_structure": "a calculated one from the Alexandria database"}, "ground_state": {"method": "r²SCAN", "program": "dft", "energy_above_hull_meV_per_atom": 101, "band_gap_eV": 1.52, "magnetic_order": "antiferromagnetic"}, "notes_on_the_results": {"notes": ["The remaining notes are on the crystal's structure and ground state.", "In its magnetic order, a distortion strains the crystal by up to 0.4% and shifts atoms by up to 0.08 Å, which is averaged out in the structure that is given."]}, "run_times": {"this_property": ["HSE06 single point with band energies (40 atoms, 16 k-points, bands at 3 k-points, spin-polarised): 76 s on 32 vCPUs (AMD EPYC)."]}}